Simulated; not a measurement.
{"formula": "Rh2GeSb", "space_group": "P2_1/m", "property": "relaxed structure and formation energy", "method": {"name": "r²SCAN", "program": "dft", "known_error": "On compounds other than oxides and halides in our tests, it missed measured formation enthalpies by 0.06 eV per atom and volumes by 1.6% on average. Its competing phases and elements may have used any of our builds. Put on one zero, their energies agreed within 0.13 meV per atom in nine of ten, but about one magnetic run in fifty ended in another state."}, "notes": ["A learned potential took the relaxation's first steps, and DFT finished it. No distortion of lower symmetry was looked for, except any that an order of spins or orbitals brings, so the crystal may be unstable against one.", "The values with spin–orbit coupling rest on a further run, with no atom moved. All the others leave it out.", "The hull is built from a list of measured and predicted phases of these elements, in the same method. Most of those were relaxed by a learned potential and then loosely by DFT, which in a few left the potential's cell as it was.", "In our tests the cohesive energies of 22 transition metals missed by 0.4 eV per atom on average, and a compound carries its elements' errors in proportion.", "The states at the Fermi level are averaged over about 0.1 eV.", "A label such as Rh1 counts that element's sites, in the structure's order.", "The formation energy is relative to fcc Rh, diamond Ge and rhombohedral Sb."], "structure": {"cell": {"a": 5.676, "b": 3.739, "c": 6.392, "beta": 90.17}, "sites": [["Rh", "2e", 0.0018, 0.25, 0.2198], ["Rh", "2e", 0.4957, 0.25, 0.3112], ["Ge", "2e", 0.8057, 0.25, 0.5803], ["Sb", "2e", 0.2992, 0.25, 0.9115]], "relaxed_in": "r²SCAN", "before_relaxation": {"source": "a calculated one from the Open Quantum Materials Database", "space_group": "P2_1/m", "cell": {"a": 5.726, "b": 3.771, "c": 6.443, "beta": 90.03}, "sites": [["Rh", "2e", 0.0011, 0.25, 0.218], ["Rh", "2e", 0.4951, 0.25, 0.3118], ["Ge", "2e", 0.806, 0.25, 0.5806], ["Sb", "2e", 0.2998, 0.25, 0.9112]]}}, "values": {"formation_energy_eV_per_atom": -0.552, "energy_above_hull_meV_per_atom": 17, "cohesive_energy_eV_per_atom": 4.88, "band_gap_eV": 0.0, "states_at_fermi_level_per_eV_per_atom": 0.17, "unenhanced_sommerfeld_coefficient_mJ_per_K2_per_mol_of_atoms": 0.4, "density_g_per_cm3": 9.8, "volume_Å3_per_atom": 16.96, "magnetic_order": "none", "formation_energy_with_spin_orbit_eV_per_atom": -0.546, "band_gap_with_spin_orbit_eV": 0.0, "states_at_fermi_level_with_spin_orbit_per_eV_per_atom": 0.17, "dimensions_of_bonding": 3, "is_polar": false, "nearest_neighbours_Å": {"Rh–Ge": 2.46, "Rh–Sb": 2.6}, "neighbours": {"Rh1": "3 Ge (2 at 2.51 and 1 at 2.56 Å), 3 Sb (1 at 2.60 and 2 at 2.67 Å) and 2 Rh at 2.86 and 2.93 Å", "Rh2": "3 Ge (1 at 2.46 and 2 at 2.63 Å), 3 Sb (2 at 2.62 and 1 at 2.78 Å) and 4 Rh (1 at 2.86, 1 at 2.93 and 2 at 3.05 Å)", "Ge": "6 Rh at 2.46 to 2.63 Å [distorted trigonal prism]", "Sb": "6 Rh at 2.60 to 2.78 Å and 2 Sb at 3.16 Å"}, "shortest_distances_of_other_pairs_Å": {"Ge–Ge": 3.07, "Ge–Sb": 3.51}, "lowest_mixture_of_other_formulas": [{"formula": "Rh4Ge3Sb", "space_group": "Pmc2_1", "share_of_atoms": 0.667, "formation_energy_eV_per_atom": -0.571, "structure_is_from": "our own calculations"}, {"formula": "RhSb", "space_group": "Pnma", "share_of_atoms": 0.333, "formation_energy_eV_per_atom": -0.524, "structure_is_from": "the Materials Project"}], "energy_above_that_mixture_meV_per_atom": 3}, "notes_on_the_results": {"notes": ["The crystal lies 17 meV per atom above another structure of this formula, one built by analogy with a form of Rh₂GeP, in space group P2_1/c. That structure has a formation energy of −0.569 eV per atom and 16.8 Å³ per atom, and is listed with 16 atoms in its primitive cell. On its own mesh of k-points, that structure's gap is zero in r²SCAN.", "No lower state came from starting with parallel spins."]}, "run_times": {"relaxation_and_ground_state": ["The learned potential PET-MAD, first guess at the structure, which DFT may not use (8 atoms): 10 s on 4 vCPUs (AMD EPYC).", "r²SCAN single point, 4 runs (8 atoms): from 13 s (216 k-points, light settings) to 18 s (216 k-points, spin-polarised, light settings) on 4 vCPUs (AMD EPYC), summing to 64 s.", "r²SCAN single point (8 atoms, 648 k-points): 9 s on 16 vCPUs (AMD EPYC).", "r²SCAN relaxation (8 atoms, 280 k-points, 7 steps): 12 s on 16 vCPUs (AMD EPYC).", "r²SCAN single point with band energies (8 atoms, 320 k-points, bands at 452 k-points): 10 s on 16 vCPUs (AMD EPYC).", "r²SCAN single point with density of states (8 atoms, 144 k-points, 1,152-point k-mesh for the density of states): 14 s on 16 vCPUs (AMD EPYC).", "r²SCAN+SOC single point with density of states (8 atoms, 144 k-points, 1,152-point k-mesh for the density of states): 32 s on 16 vCPUs (AMD EPYC).", "Together these used 25 vCPU-minutes."]}}